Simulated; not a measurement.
{"formula": "MgSO3", "space_group": "Pnma", "property": "electric field gradients and quadrupole couplings", "method": {"name": "r²SCAN", "program": "dft", "known_error": "In our tests on 74 crystals, 83 quadrupole couplings of various elements lay typically 10% from the measured ones, and within 25% four times in five, though small ones can be far off."}, "notes": ["The gradients are for atoms at rest. Vzz is the tensor's principal value of largest size. A coupling is the size of eQVzz/h, for the isotope's tabulated quadrupole moment Q (Stone, IAEA, INDC(NDS)-0833, 2021). A site's number counts its element's sites in the structure's order.", "The remaining notes are on the crystal's structure and ground state.", "The gap in r²SCAN is typically 20 to 30% too narrow, by our tests."], "caution": "The crystal's structure or ground state is in some doubt; see the notes after the results.", "structure": {"cell": {"a": 9.533, "b": 5.811, "c": 4.596}, "sites": [["Mg", "4c", 0.2181, 0.25, -0.1111], ["S", "4c", 0.391, 0.25, 0.3782], ["O", "4c", 0.0467, 0.25, 0.1439], ["O", "8d", 0.1632, 0.549, 0.6871]], "relaxed_in": "r²SCAN", "starting_structure": "a calculated one from the Alexandria database"}, "values": {"sites": {"Mg": {"Vzz_1e21_V_per_m2": -1.4, "asymmetry": 0.76, "Vzz_axis": "along b", "isotope": "25Mg", "quadrupole_coupling_size_MHz": 6.75, "highest_NQR_line_MHz": 1.86}, "S": {"Vzz_1e21_V_per_m2": -19.1, "asymmetry": 0.14, "isotope": "33S", "quadrupole_coupling_size_MHz": 32.0, "highest_NQR_line_MHz": 16.1}, "O1": {"Vzz_1e21_V_per_m2": 12.4, "asymmetry": 0.17, "isotope": "17O", "quadrupole_coupling_size_MHz": 7.7, "highest_NQR_line_MHz": 2.3}, "O2": {"Vzz_1e21_V_per_m2": 13.1, "asymmetry": 0.23, "isotope": "17O", "quadrupole_coupling_size_MHz": 8.1, "highest_NQR_line_MHz": 2.41}}}, "ground_state": {"method": "r²SCAN", "program": "dft", "energy_above_hull_meV_per_atom": 124, "magnetic_order": "none"}, "notes_on_the_results": {"notes": ["The remaining notes are on the crystal's structure and ground state.", "The crystal's relaxation moved far from the starting structure.", "Another structure of this formula, one from the Materials Project in space group R-3, lies 48 meV per atom below the crystal."]}, "run_times": {"this_property": ["r²SCAN single point with electric field gradients (20 atoms, 144 k-points): 17 s on 4 vCPUs (Intel Xeon)."]}}